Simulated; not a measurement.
{"formula": "Cu6TaVS8", "space_group": "P-4m2", "property": "Bader charges", "method": {"name": "r²SCAN, with Bader's analysis of the density", "program": "our DFT code", "known_error": "In our tests on over 100 crystals, our DFT code's and VASP's mean charges of an element differed by 0.01 e in the median, and by about 0.3 e at most, in perchlorates, where our DFT code's match a calculation with all the electrons."}, "notes": ["Sites are numbered by element in the order of the structure's list, and are given only where an element's atoms differ by 0.05 e or more.", "A Bader charge is not an oxidation state: in a salt it's usually smaller, and in an alloy it also counts how the atoms share the space.", "Our own script averages the atoms' charges, and gives any maximum of the density on a bond between two like atoms of a non-metal or metalloid to those atoms.", "The values leave out spin–orbit coupling.", "The remaining notes are on the crystal's structure and ground state.", "r²SCAN puts Cu's and Ag's filled d levels too high, so such a compound's gap is typically 0.6 to 1.1 eV too narrow, and can close."], "structure": {"cell": {"a": 7.685, "c": 5.438}, "sites": [["Cu", "1a", 0, 0, 0], ["Cu", "1b", 0.5, 0.5, 0], ["Cu", "4i", 0.2461, 0.2461, 0.5], ["Ta", "1c", 0.5, 0.5, 0.5], ["V", "1d", 0, 0, 0.5], ["S", "4j", 0.2336, 0, 0.2647], ["S", "4k", 0.2546, 0.5, 0.2562]], "relaxed_in": "r²SCAN", "starting_structure": "a calculated one from the Materials Project"}, "values": {"mean_charges_e": {"Cu": 0.51, "Ta": 1.86, "V": 1.48, "S": -0.8}, "charges_of_unlike_sites_e": {"Cu1": 0.54, "Cu2": 0.47, "Cu3": 0.51}, "mean_basin_volumes_Å3": {"Cu": 13.8, "Ta": 12.9, "V": 9.1, "S": 27.0}}, "ground_state": {"method": "r²SCAN", "program": "our DFT code", "energy_above_hull_meV_per_atom": 0, "magnetic_order": "none"}, "run_times": {"this_property": ["Our DFT code, r²SCAN single point with Bader charges (16 atoms, 175 k-points): 47 s on 4 vCPUs (AMD EPYC)."]}}